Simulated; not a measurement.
{"formula": "Tl3NpBr7", "space_group": "Cm", "property": "band gap", "method": {"name": "HSE06, without phonons or spin–orbit coupling", "program": "dft", "known_error": "We have no test on such magnets, and in our tests on four magnetic dioxides of actinides HSE06 missed the measured gap by 0.3 eV on average."}, "notes": ["The least direct gap is taken within one spin.", "Spin–orbit coupling, which is left out, splits a partly filled f shell, and may change this gap markedly.", "Coordinates of k are in the reciprocal axes of the conventional cell.", "The remaining notes are on the crystal's structure and ground state.", "A partly filled 5f shell has several states in r²SCAN, and a calculation can end in one that is up to 0.1 eV per atom above the lowest, with another gap and another ranking of the magnetic orders.", "The ground state's moments on neptunium are the spins alone, without the orbital moments that spin–orbit coupling brings. The real moments on neptunium, and their order, may be quite different, or they may vanish.", "r²SCAN puts the filled 5f levels of neptunium too high and the empty ones too low, so the real gap may be much wider than r²SCAN's, as it was by 1.5 to 2 eV in our tests of three dioxides.", "r²SCAN+rVV10 can choose the wrong magnetic order, or give one to a crystal that really has none."], "caution": "The crystal's structure or ground state is in some doubt; see the notes after the results.", "values": {"band_gap_eV": 1.95, "gap_type": "indirect", "valence_top_at": "zone-boundary point k = (0.5, 0.5, 0)", "conduction_bottom_at": "zone-boundary point k = (0.5, 0.5, −0.5)", "least_direct_gap_eV": 2.01, "least_direct_gap_at": "zone-boundary point k = (0.5, 0.5, 0)", "band_gap_with_spin_orbit_eV": null}, "structure": {"cell": {"a": 9.269, "b": 11.253, "c": 7.548, "beta": 109.83}, "sites": [["Tl", "2a", 0, 0, 0], ["Tl", "4b", 0.0846, 0.2448, 0.4504], ["Np", "2a", 0.5029, 0, 0.9169], ["Br", "2a", 0.1726, 0, 0.6916], ["Br", "2a", 0.3807, 0, 0.2052], ["Br", "2a", 0.6721, 0, 0.6698], ["Br", "4b", 0.2379, 0.3455, 0.1477], ["Br", "4b", 0.4265, 0.2355, 0.7642]], "relaxed_in": "r²SCAN+rVV10", "starting_structure": "a calculated one from the Alexandria database"}, "ground_state": {"method": "r²SCAN+rVV10", "program": "dft", "energy_above_hull_meV_per_atom": 58, "band_gap_eV": 1.01, "band_gap_with_spin_orbit_eV": 0.98, "magnetic_order": "ferromagnetic", "kind_of_order_is_decided_in_this_method": false}, "notes_on_the_results": {"notes": ["Both edges belong to the majority spin.", "HSE06 with spin–orbit coupling isn't set up here for magnets. The change that the coupling makes in r²SCAN+rVV10 would leave a gap of 1.92 eV, but what it does to this partly filled shell there needn't hold in HSE06.", "The remaining notes are on the crystal's structure and ground state.", "The crystal's relaxation moved far from the starting structure.", "The magnetic order is undecided, since the lowest states are too close to rank with confidence.", "The magnetic order is in doubt, since the runs that ranked the orders may have filled the orbitals differently."]}, "run_times": {"this_property": ["HSE06 single point with band energies, 2 runs (11 atoms, 3×3×3 k-mesh, bands at 10 k-points, spin-polarised): 4.1 to 11 min each on 16 vCPUs.", "PBEsol+U single point, 2 runs (11 atoms, 8 k-points, spin-polarised): 16 to 42 s each on 4 vCPUs (Intel Xeon).", "PBEsol+U search for the lowest filling of the orbitals (11 atoms, 8 k-points, spin-polarised, light settings): 65 s on 4 vCPUs (Intel Xeon).", "Together these used 4.2 vCPU-hours."]}}